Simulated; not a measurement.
{"formula": "C14H20FNOS", "space_group": "P2_1", "property": "refractive index and optical absorption", "method": {"name": "r²SCAN+rVV10 by independent particles, moved to HSE06's gap, without excitons, local fields, phonons or spin–orbit coupling", "program": "dft", "known_error": "In our tests on three crystals of molecules or rare-gas atoms the refractive index was 6 to 9% too high, partly because their relaxed cells are denser than the measured ones."}, "notes": ["The onsets rest on HSE06's gap, which is too narrow in such crystals, and leave out excitons, which lower a real edge and so take back much of that error, or reverse it. In our two tests, that gap lay 0.3 and 0.4 eV above the measured edge of absorption.", "Coordinates of k are in the reciprocal axes of the conventional cell.", "The remaining notes are on the crystal's structure and ground state.", "In a crystal of molecules, the gap in r²SCAN+rVV10 was typically 35 to 45% narrower than by G₀W₀ in our tests."], "caution": "Some of these results are doubtful; see the notes after them.", "values": {"refractive_index_at_long_wavelengths": 1.67, "electronic_permittivity": 2.8, "refractive_index_at_589_nm": 1.7, "refractive_index_at_589_nm_by_polarisation": {"nearly perpendicular to the ab plane": 1.63, "at 7° from a": 1.73, "along b": 1.73}, "birefringence_at_long_wavelengths": 0.087, "birefringence_at_589_nm": 0.096, "abbe_number": 38, "onset_of_direct_absorption_at_1_per_μm_eV": 5.24, "onset_above_band_gap_eV": 0.43, "onset_of_direct_absorption_at_10_per_μm_eV": 5.53, "direct_absorption_at_589_nm_per_μm": 0, "efficiency_of_an_ideal_solar_cell_0.5_μm_thick_by_direct_absorption_percent": 0.0}, "structure": {"cell": {"a": 9.168, "b": 5.978, "c": 12.486, "beta": 104.47}, "sites": [["C", "2a", 0.0166, 0, 0.3088], ["C", "2a", 0.0319, 0.7848, 0.2701], ["C", "2a", 0.0935, 0.1469, 0.7647], ["C", "2a", 0.1267, 0.575, 0.688], ["C", "2a", 0.1174, 0.2883, 0.083], ["C", "2a", 0.1504, 0.1517, 0.3516], ["C", "2a", 0.1978, 0.156, 0.4787], ["C", "2a", 0.2328, 0.2266, 0.7592], ["C", "2a", 0.2528, 0.4395, 0.7221], ["C", "2a", 0.28, 0.21, 0.1087], ["C", "2a", 0.301, 0.9525, 0.5059], ["C", "2a", 0.2947, 0.9633, 0.0837], ["C", "2a", 0.372, 0.3536, 0.0483], ["C", "2a", 0.3916, 0.9635, 0.4186], ["H", "2a", 0.0481, 0.1805, 0.1208], ["H", "2a", 0.0842, -0.0198, 0.7962], ["H", "2a", 0.0705, 0.2845, -0.0066], ["H", "2a", 0.1109, 0.4604, 0.1107], ["H", "2a", 0.1019, 0.1522, 0.5158], ["H", "2a", 0.1423, 0.7232, 0.2674], ["H", "2a", 0.1403, 0.7421, 0.6579], ["H", "2a", 0.1238, 0.3209, 0.3195], ["H", "2a", 0.2268, 0.8588, 0.124], ["H", "2a", 0.2342, 0.7986, 0.4958], ["H", "2a", 0.2618, 0.3092, 0.5054], ["H", "2a", 0.2585, 0.9372, -0.0058], ["H", "2a", 0.364, 0.4975, 0.7198], ["H", "2a", 0.3219, 0.3429, 0.9595], ["H", "2a", 0.3726, 0.5284, 0.0731], ["H", "2a", 0.3737, 0.9565, 0.5896], ["H", "2a", 0.4118, 0.9074, 0.1113], ["H", "2a", 0.4233, 0.799, 0.394], ["H", "2a", 0.4935, 0.0643, 0.4484], ["H", "2a", 0.4885, 0.2955, 0.0646], ["O", "2a", 0.3406, 0.49, 0.2813], ["N", "2a", 0.2881, 0.0745, 0.3216], ["S", "2a", 0.3768, 0.2549, 0.2565], ["F", "2a", 0.354, 0.0918, 0.7924]], "relaxed_in": "r²SCAN+rVV10", "starting_structure": "a measured one from the Crystallography Open Database"}, "ground_state": {"method": "r²SCAN+rVV10", "program": "dft", "energy_above_hull_meV_per_atom": 174, "magnetic_order": "none"}, "notes_on_the_results": {"notes": ["Every transition is moved up by 1.01 eV, which makes the least direct gap 4.83 eV, as in HSE06. That is also its band gap, to within 0.02 eV.", "The transition across r²SCAN+rVV10's least direct gap, at the zone-boundary point k = (0.5, 0.5, −0.5), is weak: its Kane energy 2|p|²/m is 0.01 eV, as a mean over polarisations. Several states lie at each end, and the Kane energy is summed over those at one end. The first transition at that point whose mean Kane energy is 1 eV or more lies 0.73 eV higher.", "Direct absorption that is under 1 per μm, but can still matter in a thick piece, begins at the least direct gap of 4.83 eV.", "Some polarisation reaches 1 per μm at 5.10 eV, but from 5.29 to 5.47 eV none does, and only at 5.59 eV do they all. The first polarisation lies along a and the last at 27° from c, 78° apart. In between, the strongest absorption falls back to 0.51 per μm, at 5.18 eV.", "Up to 12 eV, the mean ε₂, smoothed by 0.1 eV, has peaks of 3.1 at 6.2 eV, 1.1 at 8.5 eV and 2.6 at 11.0 eV.", "A weaker band lies below the main absorption, and the onset at 1 per μm may be either's.", "The remaining notes are on the crystal's structure and ground state.", "Its volume ends 6% smaller than in the measured structure from which it began. The calculation leaves out thermal and zero-point expansion."]}, "run_times": {"this_property": ["HSE06 single point with band energies (76 atoms, 8 k-points, bands at 5 k-points): 37 s on 32 vCPUs (Intel Xeon).", "r²SCAN+rVV10 single point with independent-particle optics (76 atoms, 24 k-points, 12-point k-mesh for the optics, 270 bands, k·p interpolation between the k-points): 69 s on 16 vCPUs (Intel Xeon).", "r²SCAN+rVV10 single point with independent-particle optics (76 atoms, 24 k-points, 1 k-point for the optics, 110 empty bands): 63 s on 16 vCPUs (Intel Xeon).", "Together these used 55 vCPU-minutes."]}}